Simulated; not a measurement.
{"material": "amorphous SiO₂/largely crystalline HfO₂ with an oxide layer of 75% Ga and 25% Nd", "family": "dipole layers between amorphous silica and largely crystalline hafnia", "design": {"dopant": "Ga", "codopant": "Nd", "share": 25}, "added_cations_1e14_per_cm2": {"Ga": 5.44, "Nd": 1.81}, "method": "Learned potentials made this structure. NEP89 quenched the two films, and PET-MAD relaxed them, and then, with every mass set to 25 u, melted the middle of the stack at 5000 K, held it at 3200 K for 4.5 ps, cooled it to 1400 K in 9 ps and then to 100 K, and relaxed it. r²SCAN in our DFT code at 500 eV (PAW, Γ point, dipole correction) then relaxed it for up to 12 steps, towards 0.12 eV/Å. Atoms tagged 0 stayed where the potentials put them, and those tagged 2 moved as one body. The undoped stacks' and crystalline oxides' values were calculated beforehand in our DFT code, with the same PAW files. A threshold shift is the vacuum step of a blank, which is the same stack with a layer of HfO₂, less this stack's. The learned potential is poor for open 4f shells, so it melted La in place of Nd, and only the DFT relaxation tells the two apart. There Nd is trivalent, with its 4f electrons held in the core, so their levels are left out of the gap.", "check_against_measurements": "This method missed its check: for six elements, differences between mean shifts were 0.32 V off, where 0.25 was allowed and predicting no change gives 0.44. That supports a large change's direction, and not its size. The other quantities are unchecked. No measured shift was compared for Ga. No measured shift was compared for Nd.", "limits": "There is no silicon channel, gate metal or fixed charge, and the layer was put at the interface by hand. The potentials have no explicit long-range electrostatics. PET-MAD's energies favour large dipoles more than r²SCAN's do, so it probably exaggerates differences between layers. The slab's free faces can set its gap. The melt's height is fixed by an assumed volume for each oxide, which the added thickness mostly repeats.", "note": "This is one small glass. Its step scatters from glass to glass by 0.6 to 1.2 V, depending on the layer, so only the mean of many is a prediction. A state's shares are as our DFT code divides it among the atoms, and another division would give other shares.", "caution": "Some of these results are doubtful; see the notes after them.", "zero_of_the_shifts": "The blank only adds HfO₂ to HfO₂, which should shift nothing, yet its vacuum step lies 0.26 ± 0.05 V from that of the stack with no layer, for an unknown cause. So the zero of these shifts is unsure by about that much, and those from the blank were mostly more negative than the measured ones. This layer's mean shift is negative from the blank and positive from the stack with no layer, so the calculation doesn't show which way it moves a threshold.", "threshold_shift_of_all_cells_V": {"mean": -0.177, "standard_error": 0.075, "cells": 128, "mean_from_the_stack_with_no_layer": 0.088}, "r2SCAN": {"vacuum_step_hafnia_less_silica_eV": -2.063, "slab_gap_eV": 3.489, "highest_filled_state_shares": {"O": 0.94, "Si": 0.03, "Hf": 0.0, "Ga": 0.0, "Nd": 0.02}, "lowest_empty_state_shares": {"O": 0.42, "Si": 0.0, "Hf": 0.52, "Ga": 0.06, "Nd": 0.0}, "threshold_shift_V": 0.388, "largest_force_left_eV_per_angstrom": 0.097, "dopants": {"Ga": {"effective_coordination_number": 4.22, "oxygen_bond_angstrom": 1.898, "share_of_its_oxygens_on_Si": 0.46, "share_of_its_oxygens_on_Hf": 0.67}, "Nd": {"effective_coordination_number": 6.12, "oxygen_bond_angstrom": 2.422, "share_of_its_oxygens_on_Si": 0.38, "share_of_its_oxygens_on_Hf": 0.69}}, "Si_O_Si_bridges": 41, "oxygens_on_one_Si": 14, "O_O_bonds": 0}, "structure_from_the_learned_potentials": {"cell_angstrom": [10.5, 10.5, 29.0], "elements": "O O O Si O O O Si Si Si O O O O Si O O O O O O O O O O Si Si O O O Si Si O Si O O Si O O O Si Si Si O Si O O Si O O O O O O O O Si O Si O O Si Si O Si O Si Si O Si O O O Hf O O Hf O O Hf O O O Hf O O Hf Hf Hf O O Hf Hf O O O Hf Hf O O O O O O O Hf O Hf Hf Hf O O O O O O O Hf O O Hf O O Hf O Hf O O O Hf Hf O Hf O O O O O O O O Hf Hf O Ga O O Nd O O Ga Ga O O Nd O O Ga O Ga O O Ga O", "tags": "10011101101011011000001010011010111000100000101001110010001011000011011122122111111212222111221121222212211112121222111122112111111121211222212111111111111111111111", "positions_angstrom": [[9.018, 2.611, 14.22], [8.244, 7.063, 5.245], [1.873, 1.411, 7.064], [2.165, 4.696, 10.901], [8.176, 7.765, 15.231], [1.912, 5.157, 12.443], [1.326, 9.439, 7.333], [7.197, 6.585, 11.035], [10.316, 2.845, 9.649], [7.905, 9.722, 8.54], [6.03, 3.298, 13.168], [9.821, 8.393, 6.523], [8.372, 6.961, 12.096], [0.075, 0.333, 13.173], [4.308, 3.884, 6.453], [10.264, 1.517, 10.619], [5.876, 3.126, 10.302], [9.495, 9.501, 8.87], [7.973, 9.884, 5.329], [5.726, 4.216, 5.73], [7.394, 2.097, 5.597], [3.8, 10.243, 7.558], [9.816, 4.843, 13.299], [7.485, 3.846, 7.646], [7.63, 6.028, 9.532], [7.238, 3.66, 6.034], [0.405, 1.994, 6.813], [1.115, 3.718, 10.138], [7.521, 2.147, 18.844], [1.698, 5.361, 7.8], [6.091, 9.468, 11.061], [2.68, 9.256, 8.181], [3.575, 3.942, 10.675], [3.03, 9.986, 11.143], [8.163, 3.259, 11.781], [7.784, 0.582, 7.659], [1.443, 4.853, 6.269], [3.001, 4.612, 5.759], [2.328, 6.139, 10.196], [8.394, 4.509, 5.255], [8.338, 4.94, 8.504], [3.43, 1.327, 7.454], [1.965, 6.646, 8.739], [0.536, 7.417, 8.796], [8.546, 9.27, 15.81], [4.382, 4.26, 8.057], [9.222, 4.043, 9.536], [0.031, 8.687, 7.926], [7.431, 8.528, 7.502], [2.332, 9.592, 9.729], [4.611, 10.143, 10.803], [6.593, 10.029, 12.451], [0.649, 3.451, 6.177], [0.347, 5.81, 5.466], [7.029, 9.946, 9.83], [4.195, 2.248, 6.366], [9.213, 5.822, 5.781], [9.158, 5.789, 7.408], [6.571, 3.727, 11.67], [9.852, 1.128, 5.933], [2.925, 8.839, 12.269], [0.659, 1.254, 11.994], [8.248, 0.815, 6.106], [3.086, 7.684, 8.12], [8.273, 8.459, 6.086], [10.147, 2.132, 8.209], [1.672, 5.925, 13.84], [4.441, 3.315, 9.456], [3.798, 1.894, 8.926], [9.418, 3.352, 12.795], [1.756, 4.317, 18.118], [6.147, 7.823, 10.928], [9.095, 0.947, 21.479], [5.172, 9.783, 22.18], [10.17, 9.428, 15.788], [3.898, 2.641, 23.378], [5.371, 6.104, 21.868], [2.223, 2.326, 19.681], [9.399, 7.794, 21.121], [0.497, 5.925, 18.275], [10.122, 2.296, 19.495], [9.691, 5.548, 19.825], [7.203, 4.606, 18.01], [2.791, 7.666, 23.124], [7.907, 9.582, 17.3], [1.003, 4.317, 21.685], [5.265, 2.57, 21.837], [7.725, 0.904, 23.016], [0.333, 6.313, 21.667], [1.921, 9.604, 19.945], [9.892, 4.15, 17.387], [8.705, 3.841, 19.2], [2.551, 4.32, 22.987], [3.352, 9.621, 23.573], [8.796, 3.642, 21.221], [7.092, 6.89, 20.755], [10.432, 2.515, 21.944], [5.874, 2.655, 17.726], [5.97, 8.052, 22.669], [6.82, 5.891, 23.365], [3.757, 4.224, 21.342], [6.285, 4.289, 21.46], [6.396, 5.325, 11.695], [8.685, 9.425, 22.978], [1.096, 8.261, 22.215], [3.559, 0.012, 16.191], [9.889, 1.033, 17.334], [5.784, 9.363, 18.259], [3.452, 4.0, 19.315], [7.946, 7.525, 22.539], [1.462, 7.121, 16.968], [9.094, 2.574, 23.497], [2.447, 0.81, 17.737], [1.42, 2.65, 23.55], [1.521, 6.075, 23.428], [1.075, 0.658, 22.009], [5.352, 0.618, 17.354], [8.74, 0.544, 18.775], [4.86, 9.259, 14.983], [3.854, 6.07, 19.125], [10.182, 9.754, 21.416], [3.824, 7.694, 21.466], [7.253, 9.549, 19.662], [10.195, 3.942, 15.365], [6.108, 10.461, 23.755], [8.305, 7.848, 19.346], [6.547, 7.452, 18.02], [3.959, 1.374, 14.985], [6.572, 2.742, 15.851], [3.086, 8.044, 19.518], [0.962, 2.236, 17.889], [4.603, 9.609, 19.889], [7.857, 4.217, 22.863], [2.251, 9.35, 15.127], [6.388, 0.842, 21.451], [1.398, 6.812, 19.867], [4.957, 2.631, 19.646], [6.618, 2.656, 23.346], [9.25, 5.95, 22.875], [3.774, 0.844, 21.502], [3.976, 5.932, 23.386], [7.467, 6.183, 16.751], [2.65, 1.04, 23.148], [0.659, 2.224, 15.686], [2.949, 0.602, 19.705], [0.396, 7.05, 14.071], [2.192, 0.832, 11.62], [3.794, 6.114, 16.652], [4.347, 3.923, 17.466], [9.185, 6.92, 17.707], [0.944, 8.178, 15.558], [3.518, 8.577, 13.93], [8.308, 5.139, 15.132], [3.944, 8.529, 17.675], [6.077, 0.871, 14.154], [1.429, 4.894, 15.081], [8.234, 0.105, 14.942], [6.571, 4.17, 14.748], [5.829, 5.661, 15.581], [10.011, 0.87, 14.85], [2.994, 6.786, 14.306], [9.793, 9.486, 19.472], [8.997, 6.565, 13.747], [0.433, 2.795, 12.558]]}, "structure_after_r2SCAN": {"cell_angstrom": [10.5, 10.5, 29.0], "elements": "O O O Si O O O Si Si Si O O O O Si O O O O O O O O O O Si Si O O O Si Si O Si O O Si O O O Si Si Si O Si O O Si O O O O O O O O Si O Si O O Si Si O Si O Si Si O Si O O O Hf O O Hf O O Hf O O O Hf O O Hf Hf Hf O O Hf Hf O O O Hf Hf O O O O O O O Hf O Hf Hf Hf O O O O O O O Hf O O Hf O O Hf O Hf O O O Hf Hf O Hf O O O O O O O O Hf Hf O Ga O O Nd O O Ga Ga O O Nd O O Ga O Ga O O Ga O", "tags": "10011101101011011000001010011010111000100000101001110010001011000011011122122111111212222111221121222212211112121222111122112111111121211222212111111111111111111111", "positions_angstrom": [[8.735, 2.387, 14.087], [8.244, 7.063, 5.245], [1.873, 1.411, 7.064], [2.134, 4.63, 10.852], [7.763, 7.425, 14.969], [1.713, 5.0, 12.375], [1.326, 9.439, 7.333], [7.043, 6.487, 10.956], [10.291, 2.811, 9.65], [7.905, 9.722, 8.54], [5.832, 3.023, 12.951], [9.821, 8.393, 6.523], [8.248, 6.887, 11.956], [-0.177, 0.194, 13.146], [4.308, 3.884, 6.453], [10.184, 1.472, 10.61], [5.861, 3.066, 10.147], [9.495, 9.501, 8.87], [7.973, 9.884, 5.329], [5.726, 4.216, 5.73], [7.394, 2.097, 5.597], [3.8, 10.243, 7.558], [9.565, 4.665, 13.229], [7.485, 3.846, 7.646], [7.506, 5.961, 9.472], [7.238, 3.66, 6.034], [0.405, 1.994, 6.813], [1.146, 3.598, 10.1], [6.994, 1.73, 18.592], [1.698, 5.361, 7.8], [6.01, 9.341, 11.013], [2.68, 9.256, 8.181], [3.584, 3.938, 10.668], [2.918, 9.894, 11.165], [8.036, 3.099, 11.629], [7.784, 0.582, 7.659], [1.443, 4.853, 6.269], [3.001, 4.612, 5.759], [2.293, 6.094, 10.192], [8.394, 4.509, 5.255], [8.338, 4.94, 8.504], [3.43, 1.327, 7.454], [1.965, 6.646, 8.739], [0.536, 7.417, 8.796], [8.104, 8.944, 15.522], [4.382, 4.26, 8.057], [9.255, 4.072, 9.542], [0.031, 8.687, 7.926], [7.431, 8.528, 7.502], [2.298, 9.613, 9.706], [4.524, 10.093, 10.945], [6.6, 9.809, 12.389], [0.649, 3.451, 6.177], [0.347, 5.81, 5.466], [6.931, 9.861, 9.781], [4.195, 2.248, 6.366], [9.213, 5.822, 5.781], [9.158, 5.789, 7.408], [6.468, 3.595, 11.552], [9.852, 1.128, 5.933], [2.749, 8.64, 12.151], [0.501, 1.122, 12.023], [8.248, 0.815, 6.106], [3.086, 7.684, 8.12], [8.273, 8.459, 6.086], [10.147, 2.132, 8.209], [1.374, 5.731, 13.757], [4.412, 3.314, 9.417], [3.798, 1.894, 8.926], [9.22, 3.159, 12.702], [1.246, 3.934, 17.868], [5.966, 7.7, 10.832], [8.491, 0.513, 21.211], [4.568, 9.349, 21.912], [9.723, 9.073, 15.638], [3.294, 2.207, 23.109], [4.767, 5.67, 21.599], [1.658, 1.93, 19.474], [8.796, 7.38, 20.842], [-0.025, 5.557, 18.09], [9.556, 1.832, 19.218], [9.174, 5.098, 19.604], [6.681, 4.218, 17.787], [2.187, 7.232, 22.855], [7.377, 9.227, 16.973], [0.399, 3.883, 21.416], [4.661, 2.136, 21.569], [7.121, 0.47, 22.747], [-0.27, 5.879, 21.399], [1.363, 9.17, 19.624], [9.393, 3.786, 17.198], [8.172, 3.418, 18.946], [1.947, 3.886, 22.718], [2.748, 9.187, 23.304], [8.201, 3.206, 20.955], [6.49, 6.488, 20.478], [9.829, 2.081, 21.676], [5.383, 2.292, 17.471], [5.367, 7.618, 22.4], [6.216, 5.457, 23.096], [3.154, 3.79, 21.073], [5.682, 3.855, 21.192], [6.318, 5.197, 11.673], [8.081, 8.991, 22.709], [0.493, 7.827, 21.946], [3.107, -0.046, 15.858], [9.312, 0.777, 16.913], [5.197, 8.971, 17.917], [2.928, 3.578, 19.062], [7.342, 7.091, 22.27], [1.035, 6.84, 16.924], [8.49, 2.14, 23.228], [1.942, 0.486, 17.484], [0.816, 2.216, 23.281], [0.918, 5.641, 23.16], [0.471, 0.224, 21.74], [4.815, 0.302, 17.102], [8.195, 0.138, 18.399], [4.505, 9.184, 14.816], [3.332, 5.625, 18.885], [9.579, 9.32, 21.147], [3.221, 7.26, 21.197], [6.683, 9.2, 19.315], [9.91, 3.691, 15.234], [5.505, 10.027, 23.486], [7.702, 7.489, 19.081], [6.056, 7.086, 17.741], [3.556, 1.279, 14.653], [6.176, 2.361, 15.625], [2.541, 7.615, 19.194], [0.453, 1.909, 17.683], [4.049, 9.149, 19.587], [7.253, 3.783, 22.594], [1.855, 9.117, 14.958], [5.784, 0.408, 21.182], [0.881, 6.364, 19.677], [4.416, 2.212, 19.384], [6.015, 2.222, 23.077], [8.646, 5.516, 22.606], [3.171, 0.41, 21.233], [3.372, 5.498, 23.118], [6.98, 5.798, 16.526], [2.047, 0.606, 22.88], [0.388, 2.008, 15.56], [2.362, 0.187, 19.432], [0.109, 6.833, 13.99], [2.045, 0.685, 11.711], [3.272, 5.629, 16.449], [3.82, 3.494, 17.205], [8.685, 6.534, 17.51], [0.602, 7.939, 15.509], [3.189, 8.337, 13.845], [7.907, 4.787, 14.969], [3.478, 7.996, 17.38], [5.72, 0.633, 13.922], [1.163, 4.696, 15.009], [7.828, -0.189, 14.704], [6.228, 3.836, 14.571], [5.351, 5.27, 15.387], [9.578, 0.634, 14.8], [2.695, 6.581, 14.254], [9.218, 9.115, 19.188], [8.712, 6.364, 13.607], [0.272, 2.665, 12.596]]}, "notes_on_the_results": {"known_limit": "Where our DFT code holds a lanthanide's 4f shell in the core, it uses pslibrary's PAW files with an added f projector. That projector was set by agreement with VASP, so a repeat in VASP isn't wholly independent. "}, "run_times": ["melt and quench of 2 cells with the learned potential PET-MAD, 64 runs (164 atoms): 2,640 to 5,559 s each on 4 vCPUs (AMD EPYC, Intel Xeon).", "r²SCAN relaxation in our DFT code, 128 runs (164 atoms): 117 to 1,167 s each on 16 vCPUs (AMD EPYC, Intel Xeon).", "HSE06 single point in our DFT code, 4 runs (164 atoms): 481 to 775 s each on 16 vCPUs (AMD EPYC, Intel Xeon)."]}